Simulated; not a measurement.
{"formula": "SrMn2F6", "space_group": "C2/m", "property": "effective masses", "method": {"name": "r²SCAN+U without spin–orbit coupling or phonons, as the bare bands' conductivity masses, averaged over each edge's carriers at 300 K", "program": "The DFT code and BoltzTraP2 26.3.1"}, "notes": ["A carrier's mass is the harmonic mean over directions.", "The distance to the next band is the least at one k-point, among the states within 0.1 eV of the edge.", "The masses are averaged over magnetic domains.", "The moments are held in their order, which a real crystal may have lost at 300 K. Another order, even of nearly the same energy, can halve or double a heavy mass.", "Values are capped at 50 mₑ. A heavier mass is only rough, and the interpolation's noise can make it far too light.", "These masses can depend strongly on the U, and with the same U two codes differed by a quarter in one of our tests. Real carriers in such a crystal may hop as small polarons, which are left out.", "The remaining notes are on the crystal's structure and ground state.", "In our tests on five chlorides and bromides, the gap in r²SCAN with a U was up to 1.5 eV too narrow. We have tested no fluoride, whose gap may be several eV too narrow.", "r²SCAN+U can choose the wrong magnetic order, or give one to a crystal that really has none."], "caution": "Some of these results are doubtful; see the notes after them.", "structure": {"cell": {"a": 10.799, "b": 4.085, "c": 7.48, "beta": 120.36}, "sites": [["Sr", "2a", 0, 0, 0], ["Mn", "4i", 0.1753, 0, 0.6046], ["F", "4i", 0.0174, 0, 0.6877], ["F", "4i", 0.2692, 0, 0.3973], ["F", "4i", 0.351, 0, 0.8973]], "relaxed_in": "r²SCAN+U (U = 1.7 eV on Mn)", "starting_structure": "a calculated one from the Alexandria database"}, "values": {"electron_mass_mₑ": 0.59, "electron_masses_by_direction_mₑ": {"at 4° from a": 0.57, "along b": 0.6, "at 4° from the normal to the ab plane": 0.61}, "electron_density_of_states_mass_mₑ": 0.59, "effective_density_of_conduction_states_at_300_K_per_cm3": 1.1e+19, "distance_to_the_next_conduction_band_of_its_spin_eV": 1.7, "hole_mass_mₑ": 14, "hole_masses_by_direction_mₑ": {"at 4° from the normal to the bc plane": 5.9, "at 4° from c": 40, "along b": "over 50"}, "hole_density_of_states_mass_mₑ": 14, "effective_density_of_valence_states_at_300_K_per_cm3": 1.4e+21, "distance_to_the_next_valence_band_of_its_spin_eV": 0.21}, "ground_state": {"method": "r²SCAN+U", "program": "dft", "energy_above_hull_meV_per_atom": 39, "magnetic_order": "antiferromagnetic"}, "notes_on_the_results": {"notes": ["Holes: 5.89 mₑ at 4° from the normal to the bc plane, 40.5 at 4° from c and 57 along b, with a harmonic mean of 14.2. Their density-of-states mass, with all bands and valleys, is 14.5 mₑ. At the edge's own wavevector, the next band of its spin lies 0.43 eV lower. Among the states within 0.1 eV of the edge, that vertical distance falls to about 0.21 eV.", "The magnetic cell is twice as large as the crystal's primitive cell. That folds the bands, so the next band can be the same one, brought from another wavevector."], "on_the_method": {"known_error": "We have no test on magnets or on bands as narrow as its holes', whose masses depend strongly on the functional and the U, and whose real carriers often hop as small polarons."}}, "run_times": {"this_property": ["r²SCAN+U single point with band energies, 5 runs (18 atoms, 144 k-points, spin-polarised): from 37 s (bands at 220 k-points) to 1.8 min (bands at 320 k-points) on 16 vCPUs (Intel Xeon), summing to 6.1 min.", "BoltzTraP2, band interpolation and Boltzmann transport (18 atoms, 6 bands, 583 irreducible k-points): 8 s on 4 vCPUs (AMD EPYC).", "Together these used 98 vCPU-minutes."]}}